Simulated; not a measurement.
{"formula": "BaCa2MoO6", "space_group": "R-3", "property": "band gap", "method": {"name": "HSE06, without phonons or spin–orbit coupling, but for the values that name the coupling", "program": "dft", "known_error": "In our tests on 25 oxides of early transition metals to which it gave 2 to 4 eV, HSE06 missed the measured gap, mostly an edge of absorption, by 0.4 eV on average, and was usually too wide."}, "notes": ["HSE06's band edges were sought on its k-mesh, at points where the ground state's bands lie at or near their edges, and where its own levels pointed to a narrower gap. So a place that symmetry doesn't fix is usually taken from those bands, and is only rough.", "Coordinates of k are in the reciprocal axes of the conventional cell."], "values": {"band_gap_eV": 4.0, "gap_type": "indirect", "valence_top_at": "near k = (0.39, 0.07, 0.28)", "conduction_bottom_at": "zone-boundary point k = (0, 0.5, 1)", "least_direct_gap_eV": 4.05, "least_direct_gap_at": "zone-boundary point k = (0, 0.5, 1)", "band_gap_with_spin_orbit_eV": 4.0}, "structure": {"cell": {"a": 5.609, "c": 18.246}, "sites": [["Ba", "3a", 0, 0, 0], ["Ca", "6c", 0, 0, 0.191], ["Mo", "3b", 0, 0, 0.5], ["O", "18f", 0.0267, 0.4045, 0.2254]], "relaxed_in": "r²SCAN", "starting_structure": "a calculated one from the Alexandria database"}, "ground_state": {"method": "r²SCAN", "program": "dft", "energy_above_hull_meV_per_atom": 118, "band_gap_eV": 2.99, "magnetic_order": "none"}, "notes_on_the_results": {"notes": ["Spin–orbit coupling doesn't change the gap in r²SCAN on this structure, and so is taken not to change HSE06's."]}, "run_times": {"this_property": ["HSE06 single point with band energies (10 atoms, 4×4×4 k-mesh, bands at 1 k-point): 15 s on 16 vCPUs (AMD EPYC).", "r²SCAN+SOC single point with band energies (10 atoms, 4×4×4 k-mesh, with a search for the band edges over many further k-points): 8 s on 16 vCPUs (AMD EPYC).", "Together these used 6.1 vCPU-minutes.", "Of these, the runs added for a study of the band edges with spin–orbit coupling (methods run: r²SCAN+SOC) used 2.1 vCPU-minutes.", "A calculation may also rest on runs that weren't added for it."]}}